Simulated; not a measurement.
{"formula": "MgRhIn3", "space_group": "Cmcm", "property": "Bader charges", "method": {"name": "r²SCAN, with Bader's analysis of the density", "program": "our DFT code", "known_error": "In our tests on over 100 crystals, our DFT code's and VASP's mean charges of an element differed by 0.01 e in the median, and by about 0.3 e at most, in perchlorates, where our DFT code's match a calculation with all the electrons."}, "notes": ["Sites are numbered by element in the order of the structure's list, and are given only where an element's atoms differ by 0.05 e or more.", "A Bader charge is not an oxidation state: in a salt it's usually smaller, and in an alloy it also counts how the atoms share the space.", "Our own script averages the atoms' charges, and gives any maximum of the density on a bond between two like atoms of a non-metal or metalloid to those atoms.", "Electrons between the atoms, as in an electride, count as an atom's unless the density has a maximum there."], "values": {"mean_charges_e": {"Mg": 1.5, "Rh": -1.35, "In": -0.05}, "charges_of_unlike_sites_e": {"In1": 0.32, "In2": -0.23}, "mean_basin_volumes_Å3": {"Mg": 7.2, "Rh": 24.5, "In": 24.6}}, "structure": {"cell": {"a": 4.228, "b": 9.067, "c": 11.01}, "sites": [["Mg", "4a", 0, 0, 0], ["Rh", "4c", 0, 0.0685, 0.25], ["In", "4c", 0, 0.3769, 0.25], ["In", "8f", 0, 0.3111, 0.609]], "relaxed_in": "r²SCAN", "starting_structure": "a calculated one from the Alexandria database"}, "ground_state": {"method": "r²SCAN", "program": "our DFT code", "energy_above_hull_meV_per_atom": 126, "magnetic_order": "none"}, "run_times": {"this_property": ["Our DFT code, r²SCAN single point with Bader charges (10 atoms, 432 k-points): 58 s on 4 vCPUs (Intel Xeon)."]}}